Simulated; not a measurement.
{"conductor": "Cu (fcc)", "boundary": "Σ53 (720)[001] symmetric tilt boundary", "disorientation_deg": 31.9, "series": ["The resistance of grain boundaries in Cu (fcc): symmetric tilt about [001]", "The resistance of the Σ53 (720)[001] symmetric tilt boundary in cubic conductors"], "method": "Landauer transmission at zero bias between two semi-infinite perfect crystals, from plane-wave PAW DFT in our DFT code, in r²SCAN, PBEsol and LAK (the meta-GGA of Lebeda, Aschebrock and Kümmel), all on one structure. The junction's potential comes from a slab of 195 atoms, with about 15 Å or more of each crystal, k-points that span 38 Å or more, a Gaussian smearing of 0.1 eV and no search for lower electronic states. The program then solved that slab again with Fermi–Dirac occupations at 300 K, on k-points that it chose for an error of 1% in the resistance (187 inequivalent ones in r²SCAN, where the table of runs counts the first run's). Each crystal's potential comes from a bulk run of its own. The plane waves fade out smoothly around 450 eV in r²SCAN, 360 eV in PBEsol and 570 eV in LAK. The conductance per area, G, is averaged over the electrons' energies at 300 K, with the atoms at rest, and is summed over 581 inequivalent k-points in r²SCAN, which the program refined. With G₁ and G₂ the perfect crystals' ballistic conductances, the specific resistance is 1/G − (1/G₁ + 1/G₂)/2, a formula that takes the arriving electrons' directions to be randomised. 1 fΩ m² is 10⁻¹⁵ Ω m².", "structure_found_by": "The clean boundary is flat, ordered and at 0 K. 508 trials on interatomic potentials, ranked by the learned potential PET-MAD, proposed its forms. r²SCAN relaxed the best in a periodic bicrystal, whose boundaries are about 12 Å apart, and this is the lowest that ended soundly, or the simplest that ties with it. It was then set between two perfect crystals at r²SCAN's lattice, which were held at the offset of that bicrystal's grains, and r²SCAN relaxed the 18 Å between them again, in a slab with about 7 Å or more of each.", "tests": "On 15 ordered grain boundaries in 11 conductors, 25 Å of each crystal in the slab changed the resistance by at most 0.5%. Relaxing a region about 10 Å thicker around each of those boundaries changed its resistance by at most 2%. As a second code, SIESTA with TBtrans repeated 200 of our smaller ordered boundaries in PBEsol, on the same structures and by the same formula. Of those, 95 had a guest, and 183 were drawn at random. It gave no result on 2 more. Our DFT code's whole resistance differed from SIESTA's by a median 1.3%, and by at most 20%.", "lab_check": "This method missed its lab check. As a share of what measured polycrystals show for each boundary crossed, which is itself uncertain by up to twofold, the median resistance of clean coincidence boundaries was about 90% in Al, 20% in Cu and 20% in Ni. Against less certain measurements it was about 50% in Au and 80% in Mo. Aluminium's coherent twin resisted 9 times as much as in its one measurement, in each of two programs. Earlier studies by this method missed too, as real boundaries in bulk metals resisted more than the calculated ones.", "results": {"r²SCAN": {"specific_resistance_fOhm_m2": 0.139, "conductance_per_fOhm_m2": 0.9838, "perfect_crystal's_ballistic_conductance_per_fOhm_m2": 1.14, "percent_of_channels_reflected": 13.6, "program's_estimate_of_the_k_sum's_error_in_the_conductance_percent": 0.4}, "PBEsol": {"specific_resistance_fOhm_m2": 0.138, "conductance_per_fOhm_m2": 0.9868, "perfect_crystal's_ballistic_conductance_per_fOhm_m2": 1.14, "percent_of_channels_reflected": 13.6, "program's_estimate_of_the_k_sum's_error_in_the_conductance_percent": 0.4}, "LAK": {"specific_resistance_fOhm_m2": 0.143, "conductance_per_fOhm_m2": 0.977, "perfect_crystal's_ballistic_conductance_per_fOhm_m2": 1.14, "percent_of_channels_reflected": 14.0, "program's_estimate_of_the_k_sum's_error_in_the_conductance_percent": 0.4}}, "range_across_methods_as_percent_of_their_mean": 4.3, "resistivity_that_one_such_boundary_across_a_line_every_10_nm_would_add_uOhm_cm": {"r²SCAN": 1.39, "PBEsol": 1.38, "LAK": 1.43}, "the_boundary": {"about": "In r²SCAN, for the clean boundary in the periodic bicrystal. A bond joins atoms within 3.05 Å. An atom is disturbed if its neighbours lie, as a root mean square, over a tenth of the shortest bond from their places in either grain.", "lattice_constants_A": [3.576, 3.576, 3.576], "energy_J_m2": 1.009, "excess_volume_A3_per_A2": 0.28, "repeat's_area_A2": 46.5, "the_boundary's_plane_is": "a mirror", "disturbed_atoms_per_nm2": 32.2, "net_bonds_missing_per_nm2": 10.7, "shortest_distances_A": {"bicrystal": {"Cu–Cu": 2.29}, "bulk": {"Cu–Cu": 2.53}}}, "its_electrons": {"method": "r²SCAN", "percent_reflected_at_0.15_eV_below_the_Fermi_level_at_it_and_0.15_eV_above": [13, 14, 14], "least_and_most_Bader_charge_e": {"between_the_crystals": {"Cu": [-0.09, 0.12]}, "in_the_lower_crystal": {"Cu": 0.0}}}, "structure": {"repeat_in_the_plane_A": [[3.5757, 0.0, 0.0], [-1.7878, 13.0156, 0.0]], "lower_crystal": {"fills_the_heights_below_A": 2.963, "vectors_A": [[-3.5757, 0.0, 0.0], [-1.7878, -13.0156, 0.0], [0.0, 5.6483, 0.2456]], "atoms_A": [["Cu", 0.0, 0.0, 6.033]]}, "atoms_between_A": [["Cu", 0.0, 10.311, 3.093], ["Cu", 1.788, 2.946, 3.328], ["Cu", 1.788, 8.593, 3.577], ["Cu", 0.0, 1.223, 3.82], ["Cu", 0.0, 6.877, 4.063], ["Cu", 0.0, 12.514, 4.318], ["Cu", 1.788, 5.163, 4.544], ["Cu", 1.788, 10.788, 4.818], ["Cu", 0.0, 3.441, 5.036], ["Cu", 0.0, 9.064, 5.314], ["Cu", 1.788, 1.714, 5.533], ["Cu", 1.788, 7.356, 5.792], ["Cu", 0.0, -0.017, 6.03], ["Cu", 0.0, 5.656, 6.267], ["Cu", 0.0, 11.262, 6.533], ["Cu", 1.788, 3.953, 6.738], ["Cu", 1.788, 9.532, 7.041], ["Cu", 0.0, 2.219, 7.228], ["Cu", 0.0, 7.825, 7.554], ["Cu", 1.788, 0.463, 7.729], ["Cu", 1.788, 6.155, 8.015], ["Cu", 1.788, 11.735, 8.235], ["Cu", 0.0, 4.475, 8.467], ["Cu", 0.0, 10.024, 8.751], ["Cu", 1.788, 2.735, 8.888], ["Cu", 1.788, 8.292, 9.296], ["Cu", 0.0, 0.913, 9.385], ["Cu", 0.0, 6.636, 9.867], ["Cu", 0.0, 12.221, 9.956], ["Cu", 1.788, 5.012, 10.213], ["Cu", 1.788, 10.536, 10.491], ["Cu", 0.0, 3.158, 10.551], ["Cu", 0.0, 8.806, 10.911], ["Cu", 1.788, 1.384, 10.922], ["Cu", 1.788, 3.536, 12.064], ["Cu", 0.0, 11.031, 12.067], ["Cu", 0.0, 5.345, 12.065], ["Cu", 1.788, 12.846, 12.069], ["Cu", 1.788, 7.212, 12.077], ["Cu", 1.788, 1.386, 13.207], ["Cu", 0.0, 8.811, 13.224], ["Cu", 0.0, 3.16, 13.579], ["Cu", 1.788, 10.538, 13.642], ["Cu", 1.788, 5.014, 13.915], ["Cu", 0.0, 12.223, 14.177], ["Cu", 0.0, 6.639, 14.261], ["Cu", 0.0, 0.915, 14.746], ["Cu", 1.788, 8.294, 14.833], ["Cu", 1.788, 2.737, 15.242], ["Cu", 0.0, 10.027, 15.384], ["Cu", 0.0, 4.478, 15.664], ["Cu", 1.788, 11.736, 15.895], ["Cu", 1.788, 6.157, 16.114], ["Cu", 1.788, 0.466, 16.404], ["Cu", 0.0, 7.827, 16.578], ["Cu", 0.0, 2.221, 16.903], ["Cu", 1.788, 9.532, 17.091], ["Cu", 1.788, 3.954, 17.392], ["Cu", 0.0, 11.264, 17.601], ["Cu", 0.0, 5.658, 17.863], ["Cu", 0.0, -0.018, 18.097], ["Cu", 1.788, 7.357, 18.339], ["Cu", 1.788, 1.715, 18.599], ["Cu", 0.0, 9.064, 18.817], ["Cu", 0.0, 3.441, 19.096], ["Cu", 1.788, 10.788, 19.313], ["Cu", 1.788, 5.163, 19.586], ["Cu", 0.0, 12.514, 19.815], ["Cu", 0.0, 6.878, 20.068], ["Cu", 0.0, 1.221, 20.307], ["Cu", 1.788, 8.593, 20.554], ["Cu", 1.788, 2.946, 20.807], ["Cu", 0.0, 10.31, 21.038]], "upper_crystal": {"fills_the_heights_above_A": 21.168, "vectors_A": [[3.5757, 0.0, 0.0], [1.7878, 13.0156, 0.0], [0.0, -5.6483, 0.2456]], "atoms_A": [["Cu", 0.0, 0.0, 18.099]]}}, "run_times": ["r²SCAN relaxation between two leads, in our DFT code (130 atoms): 15 s on one H200.", "r²SCAN transmission in our DFT code (195 atoms): 1,511 s on one H200.", "PBEsol transmission in our DFT code (195 atoms): 477 s on one H200.", "LAK transmission in our DFT code (195 atoms): 2,822 s on one H200."]}